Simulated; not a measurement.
{"material": "amorphous Ga₂O₃", "defect": "Cu in place of Ga", "method": "These results are calculated by density functional theory, in the hybrid HSE06 unless a key names another functional. The film is modelled by 6 periodic cells, with no surface, which were chosen from 8 for a low energy and a wide gap. First the learned potential PET-MAD-S 1.6 quenched them from the melt at about 50 K/ps, with springs to keep hot anions from pairing. r²SCAN then aged each by keeping whichever of over 100 local disturbances lowered it, and r²SCAN+rVV10 relaxed it to zero stress. Plain r²SCAN then relaxed its atoms once more. Each site is a random Ga atom of a cell. The film only relaxes about the defect, and isn't melted or annealed with it, so an impurity that was there during growth may be bonded otherwise. Our plane-wave PAW DFT code relaxed each charge at fixed volume and spin, first in r²SCAN (500 eV) from distorted starts and from the neighbouring charges' structures, and then in HSE06 (450 eV) from the best of those, at the k-point (¼, ¼, ¼), with Γ too for the band edges. Spin–orbit coupling and zero-point motion are left out. Charged cells have Kumagai and Oba's correction, and vertical levels that of Gake et al., both in our own code, with the film's dielectric constants from perturbation theory in r²SCAN, at Γ in one to three of its cells.", "known_error": "In our tests, mostly on vacancies, H and main-group guests in oxides and nitrides, a site's thermodynamic level in HSE06 moved by 0.05 eV in VASP at the same structures (root mean square), by 0.2 in a cell four times as large, and by 0.2 with 60% more starts, which moved a mean of six sites by 0.1. Most hardly moved, and a few by 1 eV or more. Those starts moved HSE06's vertical levels by 0.4 eV, and formation energies in both HSE06 and r²SCAN by 0.2, apart from two sites in Si₃N₄. Where we compared them, HSE06's gaps of such cells lay from about 1.5 eV under measured ones (SiO₂ and AlN) to about 1 over (Nb₂O₅), so whether a level near an edge is in a real film's gap isn't settled.", "check_against_measurements": "In HSE06, eleven vertical levels in amorphous oxides were 0.9 eV from measured absorption, photoemission and detrapping energies (root mean square), which misses our bar of 0.6, though an absorption also has the attraction that these leave out. The error in a change was 1.2 eV, against 2.1 for predicting none. HSE06's thermodynamic levels in two silicate glasses failed against redox potentials in melts: under 80% of pairs were in order, and changes were worse than predicting none. A melt compensates each charge and these cells don't, and the errors follow the defect's charge, by about 1 eV for each unit.", "definitions": "A level is the Fermi level at which two relaxed charges are equal in energy, whatever barrier lies between them. A vertical level keeps the atoms of its first charge, and has no attraction between electron and hole. Each method's edges are its own highest filled and lowest empty levels of the same cell with nothing added. They can be tail states, and they and the film's own traps can lie on the miscoordinated atoms that a fast quench leaves. U is the level at which a charge gains an electron less that at which it loses one. It is given only at sites where every carrier is on or beside the defect, and the spin on the Cu changes in both steps with no bond between anions made or broken, so its mean needn't be the difference of the mean levels. A carrier counts as spread if under about half of it lies in a sphere of 15 atoms' volume. So small a cell can't hold a shallow, hydrogen-like state. A state with no unpaired electron is spin-restricted. Each method has its own state of each charge, which is the lowest that it found, except that one with a spread carrier has to be 0.7 eV lower to count, and one with a carrier trapped elsewhere 0.5 eV. Charges that weren't tried can be lower, as the film itself can trap further carriers. A bond is any contact within 0.45 Å of the covalent radii's sum that no third atom bridges at over 80°. Formation energies have the Fermi level at the method's own valence edge, and exchange atoms with fcc Cu and α-Ga. They leave out what the glass itself gained, where undoing the defect shows a gain. If the Cu held all the change, its formal valence would be the charge plus 3. An atom's spin or share is that in its Voronoi cell.", "charges_tried": ["+1", "0", "−1", "−2"], "site": "5 of 6", "place_angstrom": [3.3, 2.16, 6.96], "bonds_of_the_Ga_that_was_there_in_r2scan": "O at 1.86, O at 1.88, O at 1.88, O at 1.91, O at 1.96 Å", "the_host_cells_atoms_by_number_of_bonds_in_r2scan": {"Ga": {"4": 17, "5": 22, "6": 3}, "O": {"2": 1, "3": 54, "4": 8}}, "structure_before_relaxing_made_from_the_r2scan_host": {"lattice_angstrom": [[10.882, 0.037, -0.084], [0.038, 10.499, -0.013], [-0.081, -0.012, 10.532]], "positions_angstrom": {"Ga1": [6.39, 2.27, 8.42], "Ga2": [7.03, 3.82, 4.78], "Ga3": [2.25, 4.35, 4.91], "Ga4": [0.13, 8.71, 8.74], "Ga5": [3.5, 2.39, 10.21], "Ga6": [4.71, 9.32, 2.86], "Ga7": [4.74, 5.57, 3.38], "Ga8": [6.81, 8.85, 5.44], "Ga9": [7.49, 9.39, 2.06], "Ga10": [9.65, 9.71, 4.56], "Ga11": [5.75, 0.45, 0.28], "Ga12": [8.71, 1.4, 6.09], "Ga13": [9.72, 4.22, 1.78], "Ga14": [6.18, 3.78, 1.15], "Ga15": [8.01, 6.52, 3.33], "Ga16": [10.08, 4.19, 5.67], "Ga17": [5.25, 7.58, 8.38], "Ga18": [0.63, 6.13, 3.08], "Ga19": [3.73, 9.44, 6.24], "Ga20": [4.33, 2.37, 3.46], "Ga21": [3.18, 7.29, 1.44], "Ga22": [5.77, 1.2, 5.47], "Ga23": [9.52, 2.74, 8.77], "Ga24": [3.07, 5.84, 9.56], "Ga25": [6.02, 7.25, 0.77], "Ga26": [4.87, 4.76, 6.8], "Ga27": [2.9, 10.19, 8.76], "Ga28": [0.58, 1.2, -0.06], "Ga29": [8.49, 0.08, 9.2], "Ga30": [8.65, 1.69, 1.49], "Ga31": [2.4, 0.4, 1.94], "Ga32": [0.32, 1.85, 3.88], "Ga33": [8.45, 7.88, 9.49], "Ga34": [7.88, 5.08, 9.71], "Ga35": [0.38, 5.89, -0.16], "Ga36": [10.35, 8.97, 1.28], "Ga37": [7.83, 6.4, 6.58], "Ga38": [0.29, 7.05, 6.09], "Ga39": [1.63, 9.01, 3.83], "Ga40": [1.24, 3.59, 8.26], "Ga41": [2.48, 4.13, 1.76], "O42": [3.3, 8.77, 4.62], "O43": [4.2, 0.75, 2.54], "O44": [6.68, 0.57, 9.2], "O45": [1.09, 10.23, 9.18], "O46": [3.31, 4.25, 0.1], "O47": [1.93, 6.86, 0.17], "O48": [5.47, 10.03, 6.07], "O49": [6.59, 7.87, 9.62], "O50": [7.78, 3.4, 8.97], "O51": [6.71, 4.86, 6.34], "O52": [6.95, 1.89, 6.66], "O53": [4.81, 3.92, 2.36], "O54": [4.06, 1.87, 5.28], "O55": [8.02, 7.46, 4.92], "O56": [10.19, 2.4, 2.28], "O57": [9.59, 5.05, 0.06], "O58": [0.23, 2.86, 9.76], "O59": [0.67, 10.34, 1.18], "O60": [6.36, 7.61, 6.83], "O61": [7.96, 3.42, 1.56], "O62": [9.43, 1.32, -0.16], "O63": [10.18, 0.94, 4.99], "O64": [4.86, 3.08, 7.71], "O65": [0.5, 3.53, 4.64], "O66": [2.97, 9.03, 2.12], "O67": [3.84, 8.72, 7.99], "O68": [7.64, 7.46, 1.82], "O69": [0.21, 8.63, 5.06], "O70": [11.5, 7.93, 2.47], "O71": [10.33, 7.66, 10.18], "O72": [4.34, 5.92, 8.11], "O73": [3.88, 0.43, 10.1], "O74": [8.68, 3.15, 5.12], "O75": [9.2, 9.07, 8.25], "O76": [1.01, 7.71, 7.57], "O77": [4.12, 4.98, 5.07], "O78": [0.69, 4.83, 1.65], "O79": [2.37, 3.75, 6.66], "O80": [9.24, 1.18, 7.84], "O81": [6.21, 2.33, 4.04], "O82": [9.22, -0.9, 2.78], "O83": [6.7, 5.23, 3.6], "O84": [2.81, 5.82, 2.65], "O85": [6.5, 5.37, 0.25], "O86": [10.45, 3.56, 7.34], "O87": [1.27, 6.02, 4.84], "O88": [5.7, 9.27, 1.15], "O89": [4.94, 7.18, 2.47], "O90": [2.6, 3.2, 3.38], "O91": [2.5, 2.25, 8.68], "O92": [1.51, 0.41, 3.61], "O93": [8.66, 9.34, 0.27], "O94": [6.35, 9.35, 3.68], "O95": [9.68, 5.94, 6.08], "O96": [2.8, 0.35, 7.02], "O97": [7.14, 0.73, 1.64], "O98": [4.34, 7.11, -0.1], "O99": [8.36, 6.29, 8.43], "O100": [9.62, 5.59, 3.08], "O101": [5.41, 2.44, 10.53], "O102": [2.17, 1.97, 0.94], "O103": [1.34, 5.28, 8.9], "O104": [8.18, 10.11, 5.59], "Cu105": [3.3, 2.16, 6.96]}}, "gap_in_hse06_ev": 3.75, "gap_in_r2scan_ev": 2.52, "levels": [{"charges": "+1/0", "above_valence_edge_in_hse06_ev": 0.83, "below_conduction_edge_in_hse06_ev": 2.92, "above_valence_edge_in_r2scan_ev": 0.15, "notes_on_hse06": ["Here a carrier lies mainly on the film's atoms beyond the defect's first neighbours at charge +1, in a trap that the film has anyway or that the defect made."]}, {"charges": "0/−1", "above_valence_edge_in_hse06_ev": 1.74, "below_conduction_edge_in_hse06_ev": 2.02, "above_valence_edge_in_r2scan_ev": 1.35}, {"charges": "−1/−2", "above_valence_edge_in_hse06_ev": 4.39, "below_conduction_edge_in_hse06_ev": -0.64, "above_valence_edge_in_r2scan_ev": 3.44, "notes_on_hse06": ["Here it lies above the conduction edge, so charge −2 is at best metastable."]}], "vertical_levels": [{"from_charge": "0", "to_charge": "−1", "above_valence_edge_in_hse06_ev": 2.92, "below_conduction_edge_in_hse06_ev": 0.83}, {"from_charge": "−1", "to_charge": "0", "above_valence_edge_in_hse06_ev": 0.63, "below_conduction_edge_in_hse06_ev": 3.12}, {"from_charge": "−2", "to_charge": "−1", "above_valence_edge_in_hse06_ev": 1.78, "below_conduction_edge_in_hse06_ev": 1.97}], "u_by_charge_in_hse06_ev": {"−1": 2.65}, "states_in_hse06": [{"charge": "+1", "unpaired_electrons": 1, "carriers": "some trapped elsewhere in the film", "lowest_of_the_charges_tried_at_fermi_levels": "below 0.83 eV", "formation_energy_in_r2scan_ev": 3.44, "correction_included_in_hse06_ev": 0.21, "bonds_of_the_added_Cu": "O at 1.78, O at 1.79, O at 1.79, O at 1.84 Å", "atoms_with_most_spin": [{"atom": "O59", "spin": 0.5, "from_the_added_atom_angstrom": 5.5, "bonds": "Ga at 1.94, Ga at 1.96, Ga at 2.15 Å"}, {"atom": "O45", "spin": 0.46, "from_the_added_atom_angstrom": 4.0, "bonds": "Ga at 1.84, Ga at 1.85 Å"}], "other_minima": [{"uncorrected_energy_over_this_in_hse06_ev": 0.32, "unpaired_electrons": 1}, {"uncorrected_energy_over_this_in_hse06_ev": 0.73, "unpaired_electrons": 1, "carriers": "on or beside the defect"}, {"uncorrected_energy_over_this_in_hse06_ev": 0.98, "unpaired_electrons": 3}, {"uncorrected_energy_over_this_in_hse06_ev": 1.12, "unpaired_electrons": 3, "carriers": "on or beside the defect"}, {"uncorrected_energy_over_this_in_hse06_ev": 1.42, "unpaired_electrons": 3}], "unpaired_electrons_tried_in_either_method": [1, 3], "starts": {"HSE06": 7, "r²SCAN": 17}, "largest_force_ev_per_angstrom": 0.014, "relaxed_positions_of_atoms_that_moved_over_0.15_angstrom": {"Ga5": [3.81, 2.59, 9.74], "Ga22": [5.59, 1.25, 5.65], "Ga26": [4.69, 4.63, 6.89], "Ga28": [0.39, 1.69, 0.51], "Ga31": [2.54, 0.43, 1.83], "O45": [1.2, 9.95, 9.35], "O54": [3.86, 1.84, 5.36], "O56": [10.32, 2.35, 2.14], "O58": [0.18, 3.04, 9.83], "O59": [0.76, 10.31, 0.85], "O61": [7.99, 3.44, 1.72], "O64": [4.87, 3.09, 8.11], "O73": [3.91, 0.61, 10.06], "O79": [2.6, 3.82, 6.73], "O81": [6.03, 2.37, 4.21], "O91": [2.32, 2.18, 8.56], "O92": [1.4, 0.37, 3.37], "O101": [5.54, 2.46, 10.63], "O102": [2.14, 2.08, 1.04], "Cu105": [2.9, 2.01, 6.87]}}, {"charge": "0", "unpaired_electrons": 0, "carriers": "on or beside the defect", "lowest_of_the_charges_tried_at_fermi_levels": "above 0.83 eV and below 1.74 eV", "formation_energy_in_r2scan_ev": 3.59, "bonds_of_the_added_Cu": "O at 1.77, O at 1.78, O at 1.79, O at 1.84 Å", "other_minima": [{"uncorrected_energy_over_this_in_hse06_ev": 0.59, "unpaired_electrons": 2}], "unpaired_electrons_tried_in_either_method": [0, 2], "starts": {"HSE06": 3, "r²SCAN": 15}, "largest_force_ev_per_angstrom": 0.022, "relaxed_positions_of_atoms_that_moved_over_0.15_angstrom": {"Ga5": [3.83, 2.59, 9.73], "Ga6": [4.78, 9.43, 2.71], "Ga19": [3.62, 9.31, 6.25], "Ga22": [5.56, 1.23, 5.6], "Ga26": [4.67, 4.66, 6.87], "Ga41": [2.43, 3.92, 1.62], "O42": [3.04, 8.51, 4.79], "O48": [5.3, 9.98, 5.89], "O51": [6.55, 4.84, 6.39], "O54": [3.88, 1.95, 5.34], "O64": [4.87, 3.15, 8.11], "O65": [0.56, 3.38, 4.83], "O69": [0.06, 8.56, 5.05], "O73": [4.0, 0.66, 9.91], "O79": [2.61, 3.86, 6.74], "O81": [6.06, 2.34, 4.18], "O91": [2.34, 2.19, 8.52], "O101": [5.57, 2.47, 10.59], "Cu105": [2.91, 2.05, 6.83]}}, {"charge": "−1", "unpaired_electrons": 1, "carriers": "on or beside the defect", "lowest_of_the_charges_tried_at_fermi_levels": "above 1.74 eV", "formation_energy_in_r2scan_ev": 4.94, "correction_included_in_hse06_ev": 0.13, "bonds_of_the_added_Cu": "O at 1.86, O at 1.86, O at 1.91, O at 1.97 Å", "atoms_with_most_spin": [{"atom": "Cu105", "spin": 0.71}], "unpaired_electrons_tried_in_either_method": [1], "starts": {"HSE06": 2, "r²SCAN": 12}, "largest_force_ev_per_angstrom": 0.037, "relaxed_positions_of_atoms_that_moved_over_0.15_angstrom": {"Ga5": [3.81, 2.58, 9.73], "Ga6": [4.78, 9.43, 2.71], "Ga19": [3.59, 9.3, 6.25], "Ga22": [5.56, 1.22, 5.56], "Ga26": [4.58, 4.63, 6.88], "Ga41": [2.43, 3.92, 1.62], "O42": [3.05, 8.47, 4.77], "O48": [5.28, 9.98, 5.88], "O51": [6.52, 4.83, 6.39], "O54": [3.93, 1.97, 5.27], "O63": [10.03, 0.91, 4.94], "O64": [4.87, 3.15, 8.13], "O65": [0.56, 3.38, 4.83], "O69": [0.06, 8.56, 5.06], "O73": [4.0, 0.63, 9.91], "O79": [2.59, 3.96, 6.76], "O91": [2.35, 2.16, 8.62], "O96": [2.57, 0.18, 6.92], "O101": [5.55, 2.46, 10.61], "Cu105": [2.85, 2.02, 6.78]}}, {"charge": "−2", "unpaired_electrons": 0, "carriers": "on or beside the defect", "formation_energy_in_r2scan_ev": 8.38, "correction_included_in_hse06_ev": 0.56, "bonds_of_the_added_Cu": "O at 1.83, O at 1.83 Å", "other_minima": [{"uncorrected_energy_over_this_in_hse06_ev": 0.05, "unpaired_electrons": 0}, {"uncorrected_energy_over_this_in_hse06_ev": 0.4, "unpaired_electrons": 2, "carriers": "some away from the defect"}], "unpaired_electrons_tried_in_either_method": [0, 2], "starts": {"HSE06": 5, "r²SCAN": 11}, "largest_force_ev_per_angstrom": 0.014, "relaxed_positions_of_atoms_that_moved_over_0.15_angstrom": {"Ga5": [3.87, 2.58, 9.68], "Ga6": [4.77, 9.45, 2.71], "Ga8": [6.61, 8.87, 5.41], "Ga10": [9.43, 9.57, 4.61], "Ga12": [8.56, 1.36, 6.08], "Ga18": [0.81, 6.08, 3.02], "Ga19": [3.47, 9.23, 6.29], "Ga22": [5.52, 1.29, 5.59], "Ga26": [4.49, 4.61, 6.87], "Ga27": [2.8, 10.56, 8.64], "Ga32": [0.23, 1.74, 3.95], "Ga37": [7.66, 6.36, 6.55], "Ga38": [0.18, 6.94, 6.09], "Ga39": [1.47, 8.94, 3.98], "Ga40": [1.41, 3.52, 8.18], "Ga41": [2.4, 3.85, 1.59], "O42": [3.0, 8.4, 4.77], "O45": [1.09, 10.2, 9.35], "O48": [5.13, 10.04, 5.8], "O50": [7.93, 3.43, 8.92], "O51": [6.51, 4.84, 6.37], "O52": [6.82, 1.84, 6.71], "O54": [4.05, 2.36, 5.35], "O63": [9.95, 0.84, 4.91], "O64": [4.94, 3.23, 8.18], "O65": [0.56, 3.32, 4.82], "O67": [3.89, 8.91, 8.07], "O69": [0.01, 8.52, 5.11], "O73": [4.02, 0.63, 9.94], "O76": [0.89, 7.54, 7.61], "O79": [2.58, 4.13, 6.8], "O82": [9.19, -1.07, 2.81], "O87": [1.14, 5.87, 4.85], "O91": [2.47, 2.03, 8.57], "O92": [1.46, 0.34, 3.74], "O95": [9.55, 5.86, 6.03], "O96": [2.1, -0.15, 6.9], "O101": [5.61, 2.46, 10.61], "O102": [2.08, 1.94, 1.06], "O104": [8.01, 10.06, 5.66], "Cu105": [2.7, 1.4, 6.13]}}]}